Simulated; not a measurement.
{"material": "Ti₅Sn₃ on Si(111)", "family": "metallic compounds on silicon and germanium", "design": {"semiconductor": "Si", "face": "(111)", "contact": "Ti5Sn3"}, "name": "Ti₅Sn₃ on Si(111)", "semiconductor": "Si", "semiconductor_face": "(111)", "contact": "Ti5Sn3", "contact_structure": "relaxed from COD 1541129", "contact_space_group": "P6_3/mcm", "spin": "none, so any magnetic order is left out", "terminating_element": null, "segregated_element": null, "method": "Periodic cells of alternating semiconductor and contact, each with two interfaces and its own orientation of the contact, which takes the strain. The learned potential PET-MAD chose each cell's endings and arrangement. Our DFT code then relaxed all but the semiconductor's middle in r²SCAN (PAW, 480 eV). A barrier joins r²SCAN's Fermi level to the bulk's HSE06 band edges through the electrostatic potential in that middle, with spin–orbit coupling in the valence edge. It and the interface energy are means of the cell's two interfaces. The interface energy is against the bulk semiconductor and the strained contact, whose strain energy is the learned potential's, at the chemical potentials given, and against the pure element for any added atoms. A relaxation has settled once its forces are under 0.12 eV/Å and the next step promises under 0.03 eV, or once they are under 0.35 eV/Å and two steps have gained under 0.03 eV.", "check_against_measurements": {"summary": "This method failed its comparison with measurements on such contacts. Against published barriers of 12 compound contacts on Si and Ge, half of them sputtered nitrides and most with one reading, it was 0.30 eV off (root mean square). The difference between two contacts was 0.36 eV off, which is worse than the 0.26 eV of predicting none, and had the right sign in only 7 of 18 pairs that differ by 0.2 eV or more. Three of the nitrides, including the worst miss, had an amorphous layer at the interface, which the calculation lacks, but it fails without them too. SiGe and interface energies are unchecked. So these values are this method's, and aren't known to be a real contact's.", "properties": {}}, "notes": ["a negative interface energy may mean that the two crystals gain by reacting, or may come from a free chemical potential's being put in the middle of its range. The barrier is that of the arrangements found, and another search could give a different one", "every interface is clean and at 0 K; the search lets the outer 3 to 4 Å of each crystal mix, which for a reactive metal can take up most or all of the contact, as that may be only 11 Å thick", "the search is short and can miss the lowest arrangement, and the barriers have no image lowering or band bending", "the k-mesh is shifted to leave out the zone's centre, so states at a band's very edge aren't sampled; a negative barrier means that the Fermi level lies in the band, and its size is rough", "VASP supplied the band edges' small steps from the k-mesh to the true extrema, and the spin–orbit shift"], "electron_barrier_eV": 0.31, "hole_barrier_eV": 0.8, "hse06_band_gap_eV": 1.12, "interface_energy_J_per_m2": -0.02, "values_are": "means over the cells", "cells_without_a_result": 0, "barrier_standard_error_eV": 0.14, "barrier_standard_error_is": "from the 0.14 eV by which such a contact's cells usually scatter", "chemical_potentials_against_the_elements_eV": {"Si": 0.0, "Ti": -0.36, "Sn": -0.59}, "cells": [{"contact_face": "(0001)", "contact_strains_percent": [-4.3, -4.3], "area_angstrom2": 51.3, "formula": "Si56Sn12Ti26", "electron_barrier_eV": 0.31, "hole_barrier_eV": 0.8, "interface_energy_J_per_m2": -0.02, "depth_of_the_deepest_atom_whose_bonding_differs_from_the_bulks_angstrom": 4.0, "k_mesh": [4, 4, 1], "largest_force_eV_per_angstrom": 0.038, "relaxation_settled": true, "thickest_mixed_layer_angstrom": 1.1, "contact_atoms": 38, "contact_atoms_over_3.6_angstrom_from_the_semiconductors": 18, "structure_from_the_learned_potential": {"lattice_angstrom": [[7.693, 0.0, 0.0], [-3.846, 6.662, 0.0], [-2.077, -1.721, 33.909]], "species": ["Ti", "Ti", "Ti", "Ti", "Ti", "Sn", "Sn", "Sn", "Ti", "Si", "Ti", "Si", "Si", "Si", "Ti", "Ti", "Si", "Si", "Si", "Si", "Si", "Si", "Si", "Si", "Si", "Si", "Si", "Si", "Si", "Si", "Si", "Si", "Si", "Si", "Si", "Si", "Si", "Si", "Si", "Si", "Si", "Si", "Si", "Si", "Si", "Si", "Si", "Si", "Si", "Si", "Si", "Si", "Si", "Si", "Si", "Si", "Si", "Si", "Si", "Si", "Si", "Si", "Si", "Si", "Ti", "Ti", "Si", "Si", "Si", "Ti", "Si", "Ti", "Sn", "Sn", "Sn", "Ti", "Ti", "Ti", "Ti", "Ti", "Sn", "Sn", "Ti", "Ti", "Sn", "Ti", "Ti", "Ti", "Sn", "Sn", "Ti", "Sn", "Ti", "Ti"], "cartesian_positions_angstrom": [[5.266, 1.538, -14.128], [1.415, 3.754, -14.124], [-1.525, 4.419, -12.916], [2.344, 0.907, -12.9], [3.466, 5.988, -12.717], [3.731, 3.307, -12.729], [-0.139, 2.0, -12.723], [0.677, 5.977, -12.646], [1.509, 3.698, -11.089], [-2.17, 6.01, -11.059], [5.25, 1.579, -11.046], [-0.986, 3.652, -10.482], [2.869, 1.497, -10.378], [2.331, 6.06, -10.294], [0.351, 1.245, -10.001], [4.059, 4.288, -9.969], [3.934, 0.127, -8.48], [1.819, 3.3, -8.482], [-1.758, 3.254, -8.249], [3.87, 6.381, -8.067], [1.954, 1.08, -7.502], [0.07, 4.567, -7.493], [5.846, 1.031, -7.453], [3.864, 4.156, -7.406], [1.923, 1.11, -5.104], [0.0, 4.442, -5.104], [5.77, 1.11, -5.104], [3.846, 4.442, -5.104], [3.846, 2.221, -4.318], [1.923, 5.552, -4.318], [0.0, 2.221, -4.318], [-1.923, 5.552, -4.318], [3.846, 2.221, -1.963], [1.923, 5.552, -1.963], [0.0, 2.221, -1.963], [-1.923, 5.552, -1.963], [-1.923, 3.331, -1.178], [-3.846, 6.662, -1.178], [1.923, 3.331, -1.178], [0.0, 6.662, -1.178], [-1.923, 3.331, 1.178], [-3.846, 6.662, 1.178], [1.923, 3.331, 1.178], [0.0, 6.662, 1.178], [0.0, 4.442, 1.963], [1.923, 1.11, 1.963], [3.846, 4.442, 1.963], [5.77, 1.11, 1.963], [0.0, 4.442, 4.318], [1.923, 1.11, 4.318], [3.846, 4.442, 4.318], [5.77, 1.11, 4.318], [1.923, 5.552, 5.104], [3.846, 2.221, 5.104], [-1.923, 5.552, 5.104], [0.0, 2.221, 5.104], [4.095, 2.086, 7.404], [0.099, 2.245, 7.452], [-2.011, 5.675, 7.491], [1.957, 5.56, 7.505], [2.172, 3.206, 8.063], [-1.783, 3.436, 8.241], [-0.037, 6.546, 8.482], [-0.076, 0.139, 8.483], [4.084, 2.315, 9.968], [1.015, 4.245, 10.005], [1.686, 1.702, 10.29], [2.057, 6.55, 10.385], [-1.734, 4.288, 10.469], [-0.663, 1.991, 11.044], [3.32, 4.444, 11.06], [-0.529, 6.469, 11.088], [0.93, 0.232, 12.642], [4.772, 1.534, 12.713], [0.126, 4.198, 12.73], [2.317, 2.647, 12.709], [2.315, 5.796, 12.915], [5.038, 4.205, 12.89], [-0.622, 6.433, 14.121], [-0.636, 1.983, 14.125], [5.539, 0.221, 15.582], [1.703, 1.592, 15.493], [1.384, 4.236, 15.587], [4.149, 5.841, 15.583], [-1.415, 4.231, 15.558], [4.144, 2.645, 15.525], [-0.639, 6.455, 16.953], [-0.602, 2.038, 16.954], [0.166, 4.253, 18.41], [0.893, 0.24, 18.343], [2.298, 5.842, 18.375], [4.742, 1.601, 18.321], [2.299, 2.661, 18.326], [5.069, 4.253, 18.333]]}, "structure_relaxed_in_r2scan": {"lattice_angstrom": [[7.693, 0.0, 0.0], [-3.846, 6.662, 0.0], [-2.082, -1.751, 33.835]], "species": ["Ti", "Ti", "Ti", "Ti", "Ti", "Sn", "Sn", "Sn", "Ti", "Si", "Ti", "Si", "Si", "Si", "Ti", "Ti", "Si", "Si", "Si", "Si", "Si", "Si", "Si", "Si", "Si", "Si", "Si", "Si", "Si", "Si", "Si", "Si", "Si", "Si", "Si", "Si", "Si", "Si", "Si", "Si", "Si", "Si", "Si", "Si", "Si", "Si", "Si", "Si", "Si", "Si", "Si", "Si", "Si", "Si", "Si", "Si", "Si", "Si", "Si", "Si", "Si", "Si", "Si", "Si", "Ti", "Ti", "Si", "Si", "Si", "Ti", "Si", "Ti", "Sn", "Sn", "Sn", "Ti", "Ti", "Ti", "Ti", "Ti", "Sn", "Sn", "Ti", "Ti", "Sn", "Ti", "Ti", "Ti", "Sn", "Sn", "Ti", "Sn", "Ti", "Ti"], "cartesian_positions_angstrom": [[5.241, 1.564, -14.114], [1.392, 3.766, -14.104], [-1.541, 4.415, -12.934], [2.317, 0.909, -12.933], [3.389, 5.999, -12.596], [3.699, 3.324, -12.707], [-0.155, 2.006, -12.728], [0.636, 5.989, -12.652], [1.477, 3.714, -11.076], [-2.2, 6.022, -11.048], [5.238, 1.553, -11.084], [-1.035, 3.651, -10.466], [2.828, 1.551, -10.425], [2.263, 6.063, -10.186], [0.318, 1.28, -10.006], [4.034, 4.28, -9.976], [4.0, 0.112, -8.528], [1.813, 3.264, -8.538], [-1.748, 3.278, -8.23], [3.887, 6.349, -8.082], [1.979, 1.038, -7.529], [0.091, 4.548, -7.483], [5.873, 1.026, -7.446], [3.855, 4.113, -7.401], [1.923, 1.11, -5.104], [0.0, 4.442, -5.104], [5.77, 1.11, -5.104], [3.846, 4.442, -5.104], [3.846, 2.221, -4.318], [1.923, 5.552, -4.318], [0.0, 2.221, -4.318], [-1.923, 5.552, -4.318], [3.846, 2.221, -1.963], [1.923, 5.552, -1.963], [0.0, 2.221, -1.963], [-1.923, 5.552, -1.963], [-1.923, 3.331, -1.178], [-3.846, 6.662, -1.178], [1.923, 3.331, -1.178], [0.0, 6.662, -1.178], [-1.923, 3.331, 1.178], [-3.846, 6.662, 1.178], [1.923, 3.331, 1.178], [0.0, 6.662, 1.178], [0.0, 4.442, 1.963], [1.923, 1.11, 1.963], [3.846, 4.442, 1.963], [5.77, 1.11, 1.963], [0.0, 4.442, 4.318], [1.923, 1.11, 4.318], [3.846, 4.442, 4.318], [5.77, 1.11, 4.318], [1.923, 5.552, 5.104], [3.846, 2.221, 5.104], [-1.923, 5.552, 5.104], [0.0, 2.221, 5.104], [4.116, 2.08, 7.402], [0.107, 2.274, 7.454], [-1.976, 5.71, 7.483], [1.999, 5.578, 7.524], [2.195, 3.216, 8.088], [-1.814, 3.476, 8.216], [0.003, 6.549, 8.527], [-0.049, 0.192, 8.531], [4.07, 2.305, 9.983], [0.975, 4.223, 9.991], [1.662, 1.636, 10.224], [1.996, 6.528, 10.442], [-1.741, 4.211, 10.471], [-0.625, 1.943, 11.124], [3.302, 4.439, 11.044], [-0.539, 6.434, 11.073], [0.931, 0.199, 12.672], [4.758, 1.512, 12.704], [0.129, 4.178, 12.747], [2.3, 2.601, 12.616], [2.317, 5.779, 12.964], [5.023, 4.177, 12.918], [-0.616, 6.419, 14.112], [-0.652, 1.956, 14.128], [5.533, 0.203, 15.582], [1.7, 1.585, 15.465], [1.385, 4.225, 15.636], [4.134, 5.813, 15.591], [-1.422, 4.222, 15.524], [4.138, 2.64, 15.507], [-0.654, 6.428, 16.93], [-0.613, 2.044, 16.918], [0.157, 4.243, 18.4], [0.876, 0.242, 18.299], [2.284, 5.836, 18.32], [4.719, 1.6, 18.273], [2.296, 2.679, 18.283], [5.05, 4.249, 18.244]]}}], "notes_on_the_results": {"notes": ["the chemical potentials given are in the middle of the range that the two crystals allow; the search could add or remove atoms at those, as if from a reservoir, and the interface energy includes what that gained; had the two crystals been their only source, with pure elements left over, the same cells would give about 0.3 J/m², or less if those elements reacted in turn"]}, "run_times": ["structure search with the learned potential PET-MAD (94 atoms): 801 s on 16 vCPUs (AMD EPYC).", "r²SCAN relaxation in our DFT code (94 atoms): 55 s on 16 vCPUs (AMD EPYC).", "r²SCAN single point in our DFT code (94 atoms): 189 s on 16 vCPUs (AMD EPYC)."]}